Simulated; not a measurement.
{"formula": "TlPb2InBr6", "space_group": "R3", "property": "refractive index and optical absorption", "method": {"name": "r²SCAN with spin–orbit coupling, by independent particles, with the shift that would give HSE06's gap without the coupling, and without excitons, local fields or phonons", "program": "dft", "known_error": "In our tests it missed 15 measured gaps of compounds of Tl, Pb or Bi by 0.4 eV on average, mostly too low, and eight refractive indices were 4% too high."}, "notes": ["Each transition is smeared by 0.1 eV, which limits how well an onset is placed.", "If this is a halide perovskite, its gap with the coupling is far too narrow: in our tests by 0.5 eV with germanium, and in static cubic cells by 1.1 to 2.1 with tin and 1.5 with lead.", "The remaining notes are on the crystal's structure and ground state.", "Without spin–orbit coupling, the gap in r²SCAN+rVV10 of a halide of Tl or Pb is typically about 10% too narrow.", "With spin–orbit coupling a gap in r²SCAN+rVV10 is usually too narrow, so it needn't be nearer the real one than the gap without."], "caution": "The crystal's structure or ground state is in some doubt; see the notes after the results.", "values": {"refractive_index_at_long_wavelengths": 2.23, "electronic_permittivity": 4.99, "refractive_index_at_589_nm": 2.42, "refractive_index_at_589_nm_by_polarisation": {"across c": 2.45, "along c": 2.34}, "birefringence_at_long_wavelengths": 0.083, "birefringence_at_589_nm": 0.11, "abbe_number": null, "onset_of_direct_absorption_at_1_per_μm_eV": 2.54, "onset_above_band_gap_eV": 0.25, "onset_of_direct_absorption_at_10_per_μm_eV": 3.17, "direct_absorption_at_589_nm_per_μm": 0, "efficiency_of_an_ideal_solar_cell_0.5_μm_thick_by_direct_absorption_percent": 10.1}, "structure": {"cell": {"a": 8.247, "c": 18.648}, "sites": [["Tl", "3a", 0, 0, 0], ["Pb", "3a", 0, 0, 0.23], ["Pb", "3a", 0, 0, 0.7293], ["In", "3a", 0, 0, 0.5012], ["Br", "9b", 0.0777, 0.7115, 0.7977], ["Br", "9b", 0.0768, 0.3732, 0.2939]], "relaxed_in": "r²SCAN+rVV10", "starting_structure": "a calculated one from the Alexandria database"}, "ground_state": {"method": "r²SCAN+rVV10", "program": "dft", "energy_above_hull_meV_per_atom": 68, "magnetic_order": "none"}, "notes_on_the_results": {"notes": ["Every transition is moved up by 0.41 eV, which without the coupling would make the least direct gap 3.49 eV, as in HSE06. The coupling narrows r²SCAN's least direct gap by 0.98 eV, to 2.10 eV, which the shift makes 2.52 eV. It narrows r²SCAN's band gap by 1.03 eV, and the same change turns the 3.32 eV in HSE06 into 2.29 eV.", "Some polarisation reaches 1 per μm at 2.52 eV, and at 2.60 eV all of them do, a spread of 0.08 eV. By axis, it is first reached at 2.52 eV across c and 2.60 eV along c.", "Up to 10 eV, the mean ε₂, smoothed by 0.1 eV, has a peak of 6.9 at 5.6 eV.", "The mean index rises by 0.2306 from 656 to 486 nm, for an Abbe number of 6.2, which doesn't count, since the crystal absorbs at or near those wavelengths.", "Sunlight (AM1.5G) offers 9.2 mA/cm² above the band gap of 2.29 eV, of which a film 500 nm thick on a mirror, with no reflection at its front, absorbs 5.5 by direct transitions. With only the radiative loss of a perfect absorber with that gap, a film's efficiency would be 10.1%.", "Without the coupling, by the same functional and shift, absorption would reach 1 per μm at 3.49 eV, which is 0.17 eV above its band gap of 3.32 eV; the index at 589 nm would be 2.30; the Abbe number would be 12.4; a film's efficiency would be 1.2%.", "The remaining notes are on the crystal's structure and ground state.", "The crystal's relaxation moved far from the starting structure."]}, "run_times": {"this_property": ["r²SCAN single point, 2 runs (10 atoms): 9 s (3×3×3 k-mesh) and 16 s (5×5×5 k-mesh) on 4 vCPUs (Intel Xeon).", "r²SCAN single point with band energies, 4 runs (10 atoms, 3×3×3 k-mesh): from 16 s (bands at 15 k-points) to 29 s (bands at 49 k-points) on 4 vCPUs (Intel Xeon), summing to 91 s.", "HSE06 single point with band energies (10 atoms, 3×3×3 k-mesh, bands at 6 k-points): 36 s on 16 vCPUs (Intel Xeon).", "r²SCAN+SOC single point with band energies (10 atoms, 3×3×3 k-mesh, with a search for the band edges over many further k-points): 6 s on 16 vCPUs (Intel Xeon).", "r²SCAN+SOC single point with independent-particle optics (10 atoms, 50 k-points, 1,350-point k-mesh for the optics, 222 bands): 5.4 min on 16 vCPUs (AMD EPYC).", "r²SCAN single point with independent-particle optics (10 atoms, 50 k-points, 1,350-point k-mesh for the optics, 111 bands): 2.2 min on 16 vCPUs (Intel Xeon).", "r²SCAN single point with independent-particle optics (10 atoms, 4×4×4 k-mesh, 111 bands, k·p interpolation between the k-points): 64 s on 4 vCPUs (Intel Xeon).", "Together these used 2.4 vCPU-hours."]}}